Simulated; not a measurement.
{"formula": "LaCo3Ga2", "space_group": "P6/mmm", "property": "orbital make-up of the electronic states", "method": {"name": "r²SCAN, with Löwdin's projections of the states", "program": "our DFT code", "known_error": "In our tests on 61 crystals, our DFT code and VASP agreed within 0.05 eV on a centre and 1 point on a share nine times in ten, but another choice of orbitals often changes a share by 10 to 60% of itself, and typically moves a centre by 0.1 eV, or by 0.3 for an early metal's d and 0.7 for a metal's p."}, "notes": ["Our DFT code projects the states on free atoms' orbitals, made orthogonal by Löwdin's method, and our own script averages over energy, so counts and shares are approximate.", "A shell's centre is the mean energy of the middle 80% of its filled states, over all its element's atoms, and its marks are the means around their 10% and 90% points. Its count includes its share of the bonds, so a formally empty shell has one too.", "Energies are from the Fermi level, and states are counted down to −12 eV, or −17 for La 5d, Ga 4s and Ga 4p. A shell may have gaps between its marks, so its centre is a mean and needn't be a level. Weight in a distant band can pull a mark far out, and the centre too.", "Densities of states are of both spins, and are converged to about 5%, except beside narrow peaks and in dips. Those at the Fermi level are averaged over about 0.1 eV, so beside a steep edge they take in its tail.", "The rest of the states lies in shells that aren't named, such as most elements' outer s, or in no orbital, as between the atoms. Most metals' empty p shells aren't projected on, so their neighbours' counts and shares take in part of that weight.", "The d shell of La is wide enough to take in part of the neighbours' states, so its weight in the filled states and at the Fermi level can be too high.", "The f shell of La is empty in the free atom, so its count is mixed in from other states, and its weight in the filled states and at the Fermi level depends much on the projection.", "The remaining notes are on the crystal's structure and ground state.", "r²SCAN puts the magnetic metals Cr, Fe and Co too low in energy beside many of their compounds, so one that has been made can seem unstable, most of all where that element is among its competing phases.", "r²SCAN can give a metal moments that are too large, or that the real one lacks, and can choose the wrong order."], "structure": {"cell": {"a": 8.993, "c": 3.995}, "sites": [["La", "1a", 0, 0, 0], ["La", "2d", "1/3", "2/3", 0.5], ["Co", "3f", 0.5, 0, 0], ["Co", "6l", 0.1804, 0.3608, 0], ["Ga", "6k", 0.3066, 0, 0.5]], "relaxed_in": "r²SCAN", "starting_structure": "a calculated one from the Materials Project"}, "values": {"filled_shells": {"La 5d": {"electrons_per_atom": 2.4, "centre_eV": -2.86, "lower_mark_eV": -7.1, "upper_mark_eV": -0.6}, "La 4f": {"electrons_per_atom": 0.2, "centre_eV": -1.76, "lower_mark_eV": -4.2, "upper_mark_eV": -0.4}, "Co 3d": {"electrons_per_atom": 7.8, "centre_eV": -2.16, "lower_mark_eV": -3.8, "upper_mark_eV": -0.7}, "Ga 4s": {"electrons_per_atom": 1.1, "centre_eV": -7.18, "lower_mark_eV": -9.2, "upper_mark_eV": -3.2}, "Ga 4p": {"electrons_per_atom": 2.4, "centre_eV": -3.49, "lower_mark_eV": -8.2, "upper_mark_eV": -0.9}}, "states_at_the_fermi_level_per_eV_per_atom": 0.71, "mean_states_per_eV_per_atom_in_ranges_from_the_fermi_level": {"−1.5 to 0 eV": 0.89, "−0.3 to 0 eV": 0.71, "0 to 0.3 eV": 0.58, "0 to 1.5 eV": 0.72}, "shares_at_the_fermi_level_percent": {"Co 3d": 66, "Ga 4p": 15, "La 5d": 9, "La 4f": 2, "Ga 4s": 1, "the rest": 7}, "states_at_the_fermi_level_per_eV_per_atom_of_its_element": {"La 5d": 0.39, "La 4f": 0.076, "Co 3d": 0.93, "Ga 4s": 0.028, "Ga 4p": 0.32}}, "ground_state": {"method": "r²SCAN", "program": "our DFT code", "energy_above_hull_meV_per_atom": 158, "magnetic_order": "antiferromagnetic"}, "notes_on_the_results": {"notes": ["Within 1.5 eV of the Fermi level the density of states, per eV and atom and averaged over about 0.1 eV, is highest (1.18) at the lower end of that range. Within 1.5 eV of the Fermi level it is lowest (0.33) at the upper end of that range.", "The remaining notes are on the crystal's structure and ground state.", "Another structure of this formula, one built by analogy with a form of CeCo₃Ga₂, in space group P-62m, lies 12 meV per atom below the crystal."]}, "run_times": {"this_property": ["Our DFT code, r²SCAN single point with density of states (36 atoms, 5×5×5 k-mesh, 9×9×9 k-mesh for the density of states, spin-polarised): 2.7 min on 16 vCPUs (AMD EPYC)."]}}